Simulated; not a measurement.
{"formula": "InAs", "space_group": "F-43m", "property": "a dopant's or impurity's charge states, levels and formation energy", "of": {"defect": "interstitial C"}, "series": ["Guests between the atoms in InAs (F-43m)", "C between the atoms in different crystals"], "results": {"r²SCAN+rVV10": {"method": {"name": "r²SCAN+rVV10 supercell at one k-point, searched from several starting structures in PBEsol, corrected for its size, and set against HSE06's band edges, with the energies of the states that are stable or nearly so from a larger supercell of 128 atoms at four k-points", "program": "VASP 6.6.1 for the supercells and the alignment of the band edges, and our DFT code for the host's permittivities, gap in HSE06 and competing phases, with our own scripts for the search, the relaxations and the size correction", "known_error": "As it's run here, against 10 measured levels of interstitials (all in Si or Ge), this method was 0.08 eV off on average, or 7% of the gap (18% at worst), where guessing mid-gap is 27% off. Any that it didn't find in the gap (2) count as at its edge. That passed our mark. For impurities of all sorts it missed our pass mark in Ge, since it lacked over a fifth of the levels and it often mistook the change from one guest to another: 29 levels were 24% of the gap off on average, and mostly too high. The tests of the method as it's run here weren't blind: the calculation, and our rules for which values count, were refined after results on those cases had been seen, though nothing was fitted to them. Formation energies were checked only for 8 interstitial 3d metals in Si, and were 0.43 eV (16%) from measured ones on average, and mostly too low.", "formation_energies": "They are VASP's, all shifted by under 0.01 eV, which is our DFT code's difference from it on single points at a charge of +1, each with its own elements. That is because VASP's PAW files here are lighter."}, "values": {"host_band_gap_in_HSE06_eV": 0.43, "stable_charges": [1, 0], "further_charges_may_be_stable": true, "transition_levels": [{"charges": "+1/0", "above_valence_band_eV": null, "below_conduction_band_eV": null}], "formation_energy_with_fermi_level_at_valence_band_top_eV": {"+3": 5.4, "+2": 4.55, "+1": 4.49, "0": null}, "formation_energy_with_fermi_level_in_mid_gap_eV": 4.7, "growth_for_these_energies": {"favours_the_defect": "most", "chemical_potentials_from_elements_at_0_K_eV": {"C": 0.0}, "in_equilibrium_with": ["elemental C"]}, "unpaired_electrons": {"+1": 1}}, "bader_charges": {"method": "Bader's partition of r²SCAN+rVV10's density in our DFT code, on VASP's structures and spins, in units of e. They are usually much smaller than formal charges.", "by_the_cell's_charge": {"+1": {"guest": -1.12, "nearest_neighbours": [{"element": "In", "count": 1, "mean_charge": 0.89, "in_the_perfect_crystal": 0.84}, {"element": "As", "count": 2, "mean_charge": -0.14, "in_the_perfect_crystal": -0.84}]}}}, "second_code": {"method": "Our DFT code repeated the stable states in r²SCAN+rVV10 as single points on VASP's structures and spins, with its own PAW files and its own energies of the elements. It then searched each for a lower electronic state, with the spin free and the atoms held. The structures, the band edges, any change in a larger supercell and any hydrogen-like estimate are taken from the first calculation, so those aren't checked.", "formation_energy_from_the_elements_in_mid_gap": {"VASP_eV": 4.7, "dft_eV": 4.7, "difference_as_percent": 0.1}, "search_by_charge": {"+1": "It found no state more than 0.05 eV lower."}}}, "HSE06": {"method": {"name": "HSE06 supercell at one k-point, with the atoms relaxed from where r²SCAN+rVV10 left them after a search in PBEsol, and corrected for its size, with r²SCAN+rVV10's changes of energy in a larger supercell of 128 atoms at four k-points", "program": "Our DFT code, after the semilocal runs in VASP 6.6.1, with our own scripts for the search, the relaxations and the size correction", "known_error": "As it's run here, against 9 measured levels of interstitials (all in Si or Ge), this method was 0.13 eV off on average, or 12% of the gap (28% at worst), where guessing mid-gap is 26% off. Any that it didn't find in the gap (2) count as at its edge. That missed our pass mark, since it lacked over a fifth of the levels. It gave no value for 1 more. For impurities of all sorts it missed our pass mark in Ge, since it lacked over a fifth of the levels and it often mistook the change from one guest to another: 30 levels were 24% of the gap off on average, and mostly too high. The tests of the method as it's run here weren't blind: the calculation, and our rules for which values count, were refined after results on those cases had been seen, though nothing was fitted to them."}, "values": {"host_band_gap_eV": 0.43, "stable_charges": [1, 0], "further_charges_may_be_stable": true, "transition_levels": [{"charges": "+1/0", "above_valence_band_eV": null, "below_conduction_band_eV": null}]}}, "DD-RSH-CAM": {"method": {"name": "DD-RSH-CAM supercell at one k-point, with the atoms relaxed from where r²SCAN+rVV10 left them after a search in PBEsol, and corrected for its size, with r²SCAN+rVV10's changes of energy in a larger supercell of 128 atoms at four k-points", "program": "Our DFT code, after the semilocal runs in VASP 6.6.1, with our own scripts for the search, the relaxations and the size correction", "known_error": "As it's run here, against 9 measured levels of interstitials (all in Si or Ge), this method was 0.23 eV off on average, or 20% of the gap (54% at worst), and mostly too high, where guessing mid-gap is 26% off. Any that it didn't find in the gap (2) count as at its edge. That missed our pass mark, since it lacked over a fifth of the levels. It gave no value for 1 more. For impurities of all sorts it missed our pass mark in Ge, since it lacked over a fifth of the levels and it often mistook the change from one guest to another: 30 levels were 23% of the gap off on average, and mostly too high. The tests of the method as it's run here weren't blind: the calculation, and our rules for which values count, were refined after results on those cases had been seen, though nothing was fitted to them."}, "values": {"host_band_gap_eV": 0.53, "stable_charges": [1, 0], "further_charges_may_be_stable": true, "transition_levels": [{"charges": "+1/0", "above_valence_band_eV": null, "below_conduction_band_eV": null}]}}}, "agreement": "The functionals r²SCAN+rVV10, HSE06 and DD-RSH-CAM agree that this defect can turn positive (a donor level), and that it is stable at a charge of +1 and 0. A level counts here however deep it is, and needn't dope the crystal. Further charges may be stable in each. No level has a value in two of them. Levels that aren't settled in r²SCAN+rVV10, HSE06 and DD-RSH-CAM are left out of this comparison, and may differ more. These results aren't independent: the hybrids start from r²SCAN+rVV10's structures and spins, or from each other's, and try no other charge, and r²SCAN+rVV10 takes HSE06's band edges.", "formation_energy_from_the_elements_in_mid_gap": {"about": "The guest comes from its element at 0 K, and any atom that it replaces returns to its own, so no compound limits their chemical potentials. The Fermi level is in the middle of HSE06's gap, and each method has its own lowest charge there. The elements have r²SCAN's structures and magnetic orders in each method, but for weak moments and moves worth under 0.05 eV, and any change that r²SCAN found in a larger supercell is added in each. Unless it's noted otherwise, the r²SCAN and rev-vdW-DF2 values are VASP's, shifted by our DFT code's difference from it on single points in r²SCAN. The HSE06 value comes from the same code and supercells as its levels, with no dispersion forces. The rev-vdW-DF2 value comes from single points in VASP on r²SCAN's structures and spins, at each charge within 0.5 eV of the lowest in r²SCAN. HSE06's and rev-vdW-DF2's formation energies haven't been checked against measurements.", "r²SCAN+rVV10": {"program": "VASP, shifted towards our DFT code", "charge": 1, "energy_eV": 4.7}, "HSE06": {"no_value": "It isn't settled in this method."}, "rev-vdW-DF2": {"program": "VASP, shifted towards our DFT code", "charge": 1, "energy_eV": 4.54}, "agreement": {"on_the_sign": "they agree", "spread_eV": 0.16, "spread_as_percent_of_the_mean_size": 3}}, "explaining_quantities": {"about": "These are for the first supercell, and the charges that came out stable, except those whose energy is only an estimate. Each functional relaxes from the last one's structure, and stops once it's predicted to gain under 8 meV more (16 in r²SCAN, after its first step), so distances may be a few hundredths of an Å off its own minimum, or still the last one's. One k-point can split bonds that should be equal, by as much as 6% for a soft centre in a narrow gap, and so a splitting of that size doesn't show a real distortion. A guest's move off its site may be false too. Orbitals are Kohn–Sham ones at the supercell's one k-point, which misses the band edges, and count from that functional's own valence-band top with no correction for the cell's charge, so they aren't transition levels. The nearest atoms needn't all be bonded.", "host_band_edges_on_r²SCAN+rVV10's_structure_with_the_mean_potentials_aligned": {"r²SCAN+rVV10": {"valence_band_top_eV": 0.0, "conduction_band_bottom_eV": 0.13}, "HSE06": {"valence_band_top_eV": -0.16, "conduction_band_bottom_eV": 0.26}}, "host_static_permittivity_in_HSE06_principal_values": [14.7, 14.7, 14.7], "r²SCAN+rVV10": {"moments_and_shares": "within VASP's atomic spheres", "by_charge": {"+1": {"nearest_atoms_Å": {"As": [1.89, 1.9], "In": [2.13, 3.63]}, "largest_move_of_a_host_atom_Å": 1.01, "the_cell's_moment_μB": 1, "moment_on_the_guest_μB": 0.38, "highest_filled_orbital": {"eV": -0.08, "percent_on_the_guest": 28}, "lowest_empty_orbital": {"eV": 1.03, "percent_on_the_guest": 8}}}}, "HSE06": {"moments_and_shares": "Hirshfeld's and Voronoi's, in our DFT code", "by_charge": {"+1": {"is_settled": false, "nearest_atoms_Å": {"As": [1.89, 1.9], "In": [2.12, 3.64]}, "largest_move_of_a_host_atom_Å": 1.01, "the_cell's_moment_μB": 1, "moment_on_the_guest_μB": 0.55, "highest_filled_orbital": {"eV": -0.14, "percent_on_the_guest": 28}, "lowest_empty_orbital": {"eV": 1.42, "percent_on_the_guest": 16}}}}, "DD-RSH-CAM": {"moments_and_shares": "Hirshfeld's and Voronoi's, in our DFT code", "by_charge": {"+1": {"is_settled": false, "nearest_atoms_Å": {"As": [1.89, 1.9], "In": [2.12, 3.64]}, "largest_move_of_a_host_atom_Å": 1.02, "the_cell's_moment_μB": 1, "moment_on_the_guest_μB": 0.56, "highest_filled_orbital": {"eV": -0.15, "percent_on_the_guest": 26}, "lowest_empty_orbital": {"eV": 1.46, "percent_on_the_guest": 4}}}}}, "structure": {"host": {"relaxed_in": "r²SCAN+rVV10", "relaxed_by": "our DFT code", "cell": {"a": 6.082}, "sites": [["In", "4a", 0, 0, 0], ["As", "4c", 0.25, 0.25, 0.25]], "starting_structure": "a measured one from the Crystallography Open Database"}, "defect_in_r²SCAN+rVV10": {"supercell_vectors_Å": [[9.123, 0.0, -9.123], [0.0, 9.123, -9.123], [9.123, 9.123, 0.0]], "the_16_nearest_atoms_from_the_guest_by_charge_Å": {"+1": [["As", -1.27, -0.69, 1.21], ["As", 1.23, -0.69, -1.28], ["In", 0.0, 2.13, -0.05], ["In", 0.11, -2.04, 3.0], ["In", 3.03, -2.05, 0.08], ["In", -3.06, -2.03, -0.19], ["In", -0.15, -2.03, -3.08], ["As", 1.7, 2.99, 1.63], ["As", -1.69, 2.96, -1.76], ["In", -2.85, 1.03, 2.82], ["In", 2.82, 1.06, -2.86], ["As", 1.58, -3.65, 1.55], ["As", -1.6, -3.65, -1.63], ["In", 3.02, 1.12, 2.97], ["In", -3.05, 1.12, -3.1], ["As", 1.52, -0.4, 4.48]]}}}, "notes": {"on all the methods": ["Charges from +4 to −2 were calculated, in a supercell of 54 atoms whose images lie 12.9 Å apart. There, at one mean-value k-point, away from Γ, VASP relaxed 97 defect structures with PBEsol, and then, with r²SCAN+rVV10, the best at each charge that the defect held. A relaxation stops, often at its first step in the second functional, once it is predicted to gain under 4 meV more in the first or 8 meV in the second (16 after its first step), and that gain is counted. One that runs out of steps may have up to 50 meV left. The size correction (after Kumagai and Oba) uses a static permittivity of 14.7, from our DFT code's perturbation theory with HSE06. Of the structures in PBEsol, 36 began from random places, at charges of +2, +1 and 0. Where PBEsol left other forms near the best there, the lowest few were relaxed in r²SCAN+rVV10 too. Last, 14 in PBEsol began from the best structure of a nearby charge. That stage, with its finds carried to nearby charges, lowered the first supercell's own state by 0.14 eV at +1.", "No sure result came of the search for a distortion that traps an electron at a charge of +2, so a lower state at a charge of +1 may have been missed.", "Only its likeliest places and some random ones were calculated, so a lower one may have been missed.", "A guest that takes a host atom's site, and leaves that atom between the others, can count as this defect too, but the search often misses such forms. The values aren't compared with those of the two as separate defects, which may cost less.", "Only the nearest neighbours are listed, so longer bonds may be left out.", "Every value leaves out spin–orbit coupling, which in r²SCAN+rVV10 narrows the host's gap by 0.11 eV (80%).", "The host was relaxed with its symmetry kept. On a coarser k-mesh that both codes took, VASP's gap with the supercell's PAW files differs from our DFT code's in HSE06 by −0.006 eV (−1.5%), and in DD-RSH-CAM by −0.042 eV (−7.8%). The conduction-band bottom is set by our DFT code's gap, so depths below it from VASP's cells would change by as much against VASP's own.", "DD-RSH-CAM's share of exact exchange comes from the electronic permittivity in HSE06, since r²SCAN nearly closes the gap, and wasn't made self-consistent. Fitted to the screening in the random-phase approximation on r²SCAN's bands, its inverse range is 1.17 Å⁻¹.", "Spin–orbit coupling closes the host's gap in r²SCAN, or nearly does, and may invert its bands, so that gap's change may understate how far the edges move.", "The search can still miss a lower structure. In 91 settled defects of a random sample, twelve further random starting structures at each charge that they held lowered the least energy at some Fermi level by over 0.1 eV in 11, in r²SCAN's first supercell. The median of those falls was 0.4 eV (17% of the gap), and the largest 1.9 eV. Counting unstable charges too, 27 of 424 states fell by over 0.1 eV. This record's values include no such further random structures.", "At a charge of +1, the stage with random starts replaced the search's earlier state, for a gain of under 0.5 eV. That earlier state didn't go on to any larger supercell or hybrid, where it could be the lower. ", "To scale any error here, 0.1 eV is 23% of this crystal's gap in HSE06. The tests and other runs of ours that the methods' notes cite mostly used earlier builds of the programs."], "on r²SCAN+rVV10": ["Aligned by the mean electrostatic potential, HSE06's valence-band top lies 0.16 eV below r²SCAN+rVV10's, and its conduction-band bottom 0.14 eV above r²SCAN+rVV10's, whose gap is 0.13 eV with the supercell's settings. Unless it is said below, a deep level stays put while those edges move, so its depth changes by that edge's shift.", "With r²SCAN+rVV10, VASP also relaxed the states that are stable or nearly so in a larger supercell, of 128 atoms whose images lie 17.2 Å apart, and corrected them likewise. That changed their energies by +0.12 eV at +2, +0.13 eV at +1 and +0.16 eV at 0. In that cell they and the perfect crystal were last relaxed with four k-points in place of one, which by itself changed their energies by up to 0.07 eV. One more state was run in that cell, but at a charge of +1 in a form that isn't r²SCAN+rVV10's stable one, not every run there finished and came to rest, so its energy is less sure. The results include those changes, while the structures are the first cell's. Any other charge takes the change of the nearest one that was repeated. Counting from the valence-band top, the first cell alone gave (+1/0) not settled. A still larger cell might move the formation energy by up to as much again, either way.", "The level (+1/0) isn't given: a further electron may well be held like the one before it, but this method can't show how deeply. It isn't known whether the defect can turn negative.", "At a charge of +1, with one unpaired electron and 63% of the atoms' spin on one C, it has 2 As at 1.89 Å and 1 In at 2.13 Å, and one In atom has moved 1.0 Å away from it.", "At a charge of +2 it or the atoms near it can rearrange, but the best such structure that was found misses being stable by 0.07 eV where it comes nearest: it has 1 As at 1.76 Å, and one As atom has moved 1.3 Å away from it.", "These further numbers aren't settled. By r²SCAN+rVV10's own states, at +4, +3, +2, +1, 0, −1 and −2, (+1/0) lies 0.29 eV inside the conduction band.", "These numbers aren't settled, and are only for information. With the Fermi level at the valence-band top, the formation energy came out at 5.39 eV at a charge of +4 and 4.91 eV or less at 0. A bound isn't a run's energy, but that of the next charge with a weakly bound carrier added.", "With the Fermi level at the valence-band top, the formation energy is 6.09 eV at a charge of −1 and 7.49 eV at −2. By these runs those charges are never stable, and in a larger cell the defect may not keep them.", "The chemical potentials rest on energies at 0 K in r²SCAN+rVV10, by our DFT code, of the elements, the host and any competing phases, each relaxed within its symmetry and searched for lower magnetic states in small cells. Those phases were picked from lists of known and predicted crystals by earlier calculations and learned potentials' estimates, so one may have been missed. Unmeasured cells that seem to be only the host with a little of the guest weren't counted."], "on HSE06": ["Our DFT code then relaxed the perfect cell and eight of the defect's structures in HSE06, on the same lattice but without dispersion forces. The perfect cell's atoms hardly moved. The valence-band top is the perfect cell's highest level, moved by HSE06's step from its k-point to the true top, and the gap of 0.4 eV is HSE06's by our DFT code.", "At each structure's end our DFT code searched for a lower electronic state, with the net spin free. The atoms were held in that search, so it can miss a state that is lower only once they have moved. For the states that count it found none more than 0.03 eV lower.", "With r²SCAN+rVV10, VASP also relaxed the states that are stable or nearly so in a larger supercell, of 128 atoms whose images lie 17.2 Å apart, and corrected them likewise. That changed their energies by +0.12 eV at +2, +0.13 eV at +1 and +0.16 eV at 0. In that cell they and the perfect crystal were last relaxed with four k-points in place of one, which by itself changed their energies by up to 0.07 eV. One more state was run in that cell, but at a charge of +1 in a form that isn't r²SCAN+rVV10's stable one, not every run there finished and came to rest, so its energy is less sure. HSE06 wasn't run in that cell, and its energies at those charges are given the same changes. Any other charge takes the change of the nearest one that was repeated.", "As the Fermi level rises through the gap, the defect's charge goes from +1 to 0. (+1/0) isn't settled: at a charge of 0, a further electron may well be held like the one before it, but this method can't show by how much. It isn't known whether the defect can turn negative.", "Counting from the valence-band top, the study from r²SCAN+rVV10's energies, in the same gap, has (+1/0) not settled.", "At a charge of +1, with one unpaired electron and 55% of the atoms' spin on one C, it has 2 As at 1.90 Å and 1 In at 2.12 Å, and one In atom has moved 1.0 Å away from it.", "At a charge of +2 it can rearrange, but the best such structure that was found misses being stable by 0.03 eV where it comes nearest: it has 1 As at 1.72 Å, and one As atom has moved 1.3 Å away from it.", "The defect's own relaxation in HSE06 gained 0.04 eV at +4, 0.04 eV at +3, 0.04 eV at +2, 0.01 eV at +1, 0.02 eV at 0, 0.03 eV at −1 and 0.02 eV at −2.", "These further numbers aren't settled. By HSE06's own states, at +4, +3, +2, +1, 0, −1 and −2, (+1/0) lies 0.36 eV inside the conduction band."], "on DD-RSH-CAM": ["Our DFT code then relaxed the perfect cell and eight of the defect's structures in DD-RSH-CAM, on the same lattice but without dispersion forces. The perfect cell's atoms hardly moved. The valence-band top is the perfect cell's highest level, moved by DD-RSH-CAM's step from its k-point to the true top, and the gap of 0.5 eV is DD-RSH-CAM's by our DFT code. DD-RSH-CAM's share of exact exchange falls from 100% at short range to 8% at long range, which is the inverse of the crystal's electronic permittivity, and is half way between at 0.4 Å.", "At each structure's end our DFT code searched for a lower electronic state, with the net spin free. The atoms were held in that search, so it can miss a state that is lower only once they have moved. For the states that count it found none more than 0.03 eV lower.", "With r²SCAN+rVV10, VASP also relaxed the states that are stable or nearly so in a larger supercell, of 128 atoms whose images lie 17.2 Å apart, and corrected them likewise. That changed their energies by +0.12 eV at +2, +0.13 eV at +1 and +0.16 eV at 0. In that cell they and the perfect crystal were last relaxed with four k-points in place of one, which by itself changed their energies by up to 0.07 eV. One more state was run in that cell, but at a charge of +1 in a form that isn't r²SCAN+rVV10's stable one, not every run there finished and came to rest, so its energy is less sure. DD-RSH-CAM wasn't run in that cell, and its energies at those charges are given the same changes. Any other charge takes the change of the nearest one that was repeated.", "As the Fermi level rises through the gap, the defect's charge goes from +1 to 0. (+1/0) isn't settled: at a charge of 0, a further electron may well be held like the one before it, but this method can't show by how much. It isn't known whether the defect can turn negative.", "Counting from the valence-band top, the study from r²SCAN+rVV10's energies, in HSE06's gap of 0.4 eV, has (+1/0) not settled.", "At a charge of +1, with one unpaired electron and 56% of the atoms' spin on one C, it has 2 As at 1.89 Å and 1 In at 2.12 Å, and one In atom has moved 1.0 Å away from it.", "At a charge of +2 it can rearrange, but the best such structure that was found misses being stable by 0.05 eV where it comes nearest: it has 1 As at 1.73 Å, and one As atom has moved 1.3 Å away from it.", "The defect's own relaxation in DD-RSH-CAM gained 0.02 eV at +4, 0.02 eV at +3, 0.03 eV at +2, 0.01 eV at +1, 0.01 eV at 0, 0.02 eV at −1 and 0.01 eV at −2.", "These further numbers aren't settled. By DD-RSH-CAM's own states, at +4, +3, +2, +1, 0, −1 and −2, (+1/0) lies 0.25 eV inside the conduction band."]}, "run_times": ["HSE06 single point, with a search for lower states, in our DFT code (54 atoms): 21 s on one H200.", "HSE06 relaxation, with a search for lower states, in our DFT code (54 atoms): 11 s on one H200.", "HSE06 band edges of the host in our DFT code (2 atoms): 5 s on 16 vCPUs (AMD EPYC).", "HSE06 relaxation, with a search for lower states, in our DFT code, 8 runs (55 atoms): 465 to 1,768 s each on 8 vCPUs (AMD EPYC).", "DD-RSH-CAM single point, with a search for lower states, in our DFT code (54 atoms): 18 s on one H200.", "DD-RSH-CAM relaxation, with a search for lower states, in our DFT code (54 atoms): 12 s on one H200.", "DD-RSH-CAM band edges of the host in our DFT code (2 atoms): 7 s on 16 vCPUs (AMD EPYC).", "DD-RSH-CAM relaxation, with a search for lower states, in our DFT code, 8 runs (55 atoms): 513 to 1,780 s each on 8 vCPUs (AMD EPYC).", "HSE06 single point of a reference in our DFT code (4 atoms): 16 s on 8 vCPUs (AMD EPYC).", "r²SCAN+rVV10 single point, with a search for lower states, in our DFT code, 2 runs (54 to 55 atoms): 46 to 63 s each on 8 vCPUs (AMD EPYC).", "r²SCAN+rVV10 single point of a reference in our DFT code (4 atoms): 4 s on 8 vCPUs (AMD EPYC)."]}